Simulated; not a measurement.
{"formula": "CdSnAs2", "space_group": "I-42d", "property": "point defect", "of": {"defect": "As on Cd's site"}, "method": {"name": "HSE06 supercell at one k-point, with the atoms relaxed from where r²SCAN+rVV10 left them after a search in PBEsol, and corrected for its size, with r²SCAN+rVV10's changes of energy in a larger supercell of 96 atoms", "program": "VASP 6.6.1, with our DFT code for the band gap and the permittivities, our DFT code for the step to the valence-band top and the gap's change on relaxing, and pydefect 0.10.1 for the correction", "known_error": "This sort of defect wasn't checked systematically, but donors' levels deeper than 0.1 eV were 0.3 eV from measured ones on average, and anion vacancies' 0.5 eV; those tests had no larger supercell, no relaxation in the hybrid and no host whose gap r²SCAN closes. Any check of this hybrid's levels against measurement, here or in the notes, used r²SCAN's step from the supercell's highest filled level to the valence-band top. None was repeated with the hybrid's own step, which is used here. That step is calculated in our DFT code, and is taken to be the same in VASP."}, "notes": ["Only the nearest neighbours are listed, so longer bonds may be left out.", "The values leave out spin–orbit coupling."], "caution": "Some of these results are doubtful; see the notes after them.", "values": {"host_band_gap_eV": 0.29, "stable_charges": [1, 0], "further_charges_may_be_stable": true, "transition_levels": [{"charges": "+1/0", "above_valence_band_eV": null, "below_conduction_band_eV": null}]}, "structure": {"cell": {"a": 6.116, "c": 11.964}, "sites": [["Cd", "4a", 0, 0, 0], ["Sn", "4b", 0, 0, 0.5], ["As", "8d", 0.2541, 0.25, 0.125]], "relaxed_in": "r²SCAN+rVV10", "starting_structure": "a calculated one from the Materials Project"}, "ground_state": {"method": "r²SCAN+rVV10", "program": "our DFT code", "energy_above_hull_meV_per_atom": 0, "magnetic_order": "none"}, "notes_on_the_results": {"notes": ["Charges from +3 to −1 were calculated, in a supercell of 48 atoms whose images lie 11.4 Å apart. There, at one mean-value k-point, away from Γ, VASP relaxed 14 defect structures with PBEsol, and then, with r²SCAN+rVV10, the best at each charge that the defect held. A relaxation stops, often at its first step in the second functional, once it is predicted to gain under 4 meV more in the first or 8 meV in the second, and that gain is counted. One that runs out of steps may have up to 50 meV left. The size correction (after Kumagai and Oba) uses a static permittivity of 15.5 to 17.0 by axis, from our DFT code's perturbation theory with r²SCAN. That functional gives this crystal next to no gap, so the permittivity is a rough one, from a coarse k-mesh that avoids the points of high symmetry.", "VASP then relaxed the perfect cell and five of the defect's structures in HSE06, on the same lattice but without dispersion forces. The perfect cell's atoms moved by up to 0.01 Å, which gained 0.01 eV, and the defect's structures were given the same moves beforehand. The valence-band top is the perfect cell's highest level, moved by HSE06's own step from its k-point to the true top. The gap of 0.29 eV is HSE06's by our DFT code on r²SCAN's structure, plus the 0.02 eV by which relaxing widened it in the crystal's own cell. The step from the perfect cell's highest filled level to the valence-band top is 0.31 eV, by two HSE06 runs in our DFT code: the relaxed perfect supercell at its one k-point, and the crystal's own cell on a k-mesh, with its atoms given that part of the supercell's moves which keeps the crystal's symmetry. Having only one k-point shifts that level, usually downwards through the exact exchange, and counting the step from it cancels that error.", "A charge of +2 isn't counted, since its last carriers may belong to the host, and stay near the defect only in so small a cell. But it may be a real state of the defect.", "With r²SCAN+rVV10, VASP also relaxed the states that are stable or nearly so in a larger supercell, of 96 atoms whose images lie 14.3 Å apart, and corrected them likewise. That changed their energies by +0.02 eV at +2 and +0.03 eV at +1. HSE06 wasn't run in that cell, and its energies at those charges are given the same changes.", "As the Fermi level rises through the gap, the defect's charge seems to go from +2 to +1, then 0. (+2/+1) isn't settled, and came out 0.04 eV above the valence-band top and 0.25 eV below the conduction-band bottom. (+1/0) isn't settled: at a charge of 0, not every starting structure settled in the search for a distortion that traps its electron. It isn't known whether the defect can turn negative.", "At a charge of +2, with one unpaired electron and 64% of the atoms' spin on four As, it has 4 As at 2.56 to 2.61 Å, where Cd had 4 As at 2.65 Å. At a charge of +1, it has 4 As at 2.58 to 2.67 Å, where Cd had 4 As at 2.65 Å.", "The defect's own relaxation in HSE06 gained 0.03 eV at +3, 0.01 eV at +2, 0.01 eV at +1, 0.02 eV at 0 and 0.03 eV at −1.", "That near the valence-band top, and at so high a charge, (+2/+1) may not lie in the gap at all, given the error of the correction for the cell's size.", "These further numbers aren't settled. By HSE06's own states, at +3, +2, +1, 0 and −1, (+1/0) lies 0.53 eV inside the conduction band.", "The remaining notes are on the crystal's structure and ground state.", "The ground state's bands, in r²SCAN+rVV10, touch or overlap only slightly, and that functional can close a real gap."]}, "run_times": {"this_property": ["Our DFT code, r²SCAN single point, 2 runs (8 atoms): 5 s (75 k-points) and 12 s (432 k-points) on 4 vCPUs (AMD EPYC).", "Our DFT code, r²SCAN single point with band energies, 2 runs (8 atoms, 200 k-points): 11 s (bands at 112 k-points) and 23 s (bands at 301 k-points) on 16 vCPUs (Intel Xeon).", "Our DFT code, r²SCAN single point with band energies, 3 runs (8 atoms): from 7 s (75 k-points, bands at 4 k-points) to 15 s (200 k-points, bands at 15 k-points) on 4 vCPUs (AMD EPYC), summing to 31 s.", "Our DFT code, HSE06 single point (8 atoms, 75 k-points): 20 s on 16 vCPUs (AMD EPYC).", "Our DFT code, HSE06 single point with band energies, 3 runs (8 atoms, 75 k-points, bands at 3 k-points): 41 to 86 s each on 16 vCPUs, summing to 3.5 min.", "Our DFT code, r²SCAN DFPT permittivity and Born charges with their ground state (8 atoms, 32 k-points): 4.8 min on 4 vCPUs (AMD EPYC).", "Our DFT code, r²SCAN DFPT Γ-point phonons with their ground state (8 atoms, 32 k-points): 13 min on 4 vCPUs (AMD EPYC).", "pydefect, finite-size charge corrections, 21 runs: 2 to 3 s each on 4 vCPUs (AMD EPYC), summing to 45 s.", "Our DFT code, HSE06 single point of the perfect supercell for the step to the valence-band top (48 atoms, 1 k-point): 30 s on 16 vCPUs (Intel Xeon).", "Our DFT code, HSE06 single point with band edges, on the relaxed atoms, for the step to the valence-band top (8 atoms, 125 k-points): 28 s on 16 vCPUs (Intel Xeon).", "Our DFT code, HSE06 single point with band edges for the step to the valence-band top (8 atoms, 125 k-points): 24 s on 16 vCPUs (Intel Xeon).", "Its runs, timed or not, include those on the perfect crystal, and the semilocal search for the defect's structures."]}}